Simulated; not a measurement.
{"formula": "LaPO4", "space_group": "P6_222", "property": "phonon spectrum", "method": {"name": "harmonic phonons by finite displacements in r²SCAN", "program": "The DFT code for the forces and phonopy 4.13 for the dynamical matrices, with our own scripts for the force constants, their interpolation and the sums", "known_error": "In our tests of r²SCAN on insulators without moments, the highest optical frequency at Γ, without any longitudinal shift, was typically 1.3% from the measured one (91 crystals) and the entropy at 298 K 1.2% (62), with nine in ten within about 6 and 4%, but one soft polar mode was 30% too low. Those tests had phonopy's usual interpolation, and not this one, which hasn't been tested against measurement. It's least sure for the softest sound waves, which it can make too stiff or too soft, and so for the displacements, above all in layers, chains or molecules."}, "notes": ["The force constants are from frozen waves at 4 distinct wavevectors, on a superlattice that is at least 12 Å across.", "The LO–TO splitting is from Born charges and ε∞ found by perturbation theory with r²SCAN.", "The optical frequencies at Γ are without the shift of the longitudinal modes.", "The sums over the modes are given whether or not the crystal survives to each temperature, and leave out anharmonicity and thermal expansion.", "An instability between the calculated wavevectors could be missed, as could a weak one to a uniform strain.", "The Debye temperature is that of a Debye spectrum with the same mean frequency, and can lie far from the usual one, which rests on the sound waves.", "The remaining notes are on the crystal's structure and ground state.", "A real form can lie above another if it is made at high pressure or temperature. DFT can also misrank two forms, as r²SCAN puts rutile above anatase, and hcp Co above bcc.", "The gap in r²SCAN is typically 20 to 30% too narrow, by our tests."], "structure": {"cell": {"a": 7.239, "c": 6.464}, "sites": [["La", "3c", 0.5, 0, 0], ["P", "3d", 0.5, 0, 0.5], ["O", "12k", 0.136, 0.4477, 0.3121]], "relaxed_in": "r²SCAN", "starting_structure": "a calculated one from the Materials Project"}, "values": {"has_imaginary_modes": false, "highest_frequency_cm-1": 1139, "optical_frequencies_at_gamma_cm-1": [32, 104, 110, 110, 117, 121, 121, 136, 148, 148, 182, 182, 184, 184, 197, 204, 211, 211, 221, 221, 222, 233, 233, 244, 367, 367, 407, 451, 494, 494, 520, 520, 538, 557, 570, 570, 606, 619, 619, 967, 967, 978, 991, 993, 993, 1032, 1032, 1038, 1039, 1086, 1086], "highest_longitudinal_frequency_at_gamma_cm-1": 1139, "frequencies_at_zone_boundary_cm-1": {"M": [22, 62, 70, 95, 103, 106, 108, 109, 122, 134, 158, 165, 168, 170, 183, 185, 195, 195, 210, 215, 221, 222, 223, 230, 239, 269, 272, 367, 381, 389, 464, 478, 493, 521, 544, 549, 549, 557, 573, 610, 614, 620, 966, 968, 972, 993, 1007, 1021, 1035, 1047, 1054, 1071, 1089, 1090], "A": [56, 60, 60, 89, 98, 98, 132, 147, 147, 149, 149, 150, 156, 156, 190, 190, 192, 199, 204, 226, 229, 229, 230, 230, 231, 260, 260, 357, 392, 392, 456, 461, 461, 521, 538, 538, 555, 555, 564, 633, 633, 646, 970, 970, 972, 995, 995, 1006, 1018, 1032, 1032, 1048, 1131, 1131], "L": [59, 94, 95, 98, 102, 112, 119, 128, 134, 140, 154, 163, 169, 187, 188, 195, 202, 209, 209, 215, 222, 223, 232, 241, 255, 273, 276, 370, 380, 386, 450, 450, 455, 529, 535, 538, 556, 557, 564, 626, 633, 643, 966, 968, 969, 998, 1010, 1011, 1023, 1030, 1030, 1057, 1111, 1136]}, "dispersion_cm-1": {"(ζ, 0, 0)": {"ζ = 0": [0, 0, 0, 32, 104, 110, 110, 117, 121, 121, 136, 148, 159, 182, 182, 184, 184, 197, 205, 211, 215, 221, 221, 222, 233, 244, 317, 367, 367, 407, 451, 494, 494, 520, 535, 538, 557, 570, 571, 606, 619, 619, 967, 967, 978, 991, 993, 1028, 1032, 1038, 1039, 1086, 1086, 1099], "ζ = 1/4*": [22, 38, 65, 76, 89, 105, 106, 113, 127, 133, 152, 153, 166, 174, 175, 185, 189, 198, 207, 216, 219, 220, 221, 227, 236, 248, 302, 367, 372, 400, 456, 487, 493, 521, 539, 542, 555, 565, 572, 608, 616, 619, 967, 967, 976, 993, 999, 1026, 1032, 1042, 1047, 1079, 1086, 1096], "ζ = 1/2": [22, 62, 70, 95, 103, 106, 108, 109, 122, 134, 158, 165, 168, 170, 183, 185, 195, 195, 210, 215, 221, 222, 223, 230, 239, 269, 272, 367, 381, 389, 464, 478, 493, 521, 544, 549, 549, 557, 573, 610, 614, 620, 966, 968, 972, 993, 1007, 1021, 1035, 1047, 1054, 1071, 1089, 1090]}, "(ζ, ζ, 0)": {"ζ = 0": [0, 0, 0, 32, 104, 110, 110, 117, 121, 121, 136, 148, 159, 182, 182, 184, 184, 197, 205, 211, 215, 221, 221, 222, 233, 244, 317, 367, 367, 407, 451, 494, 494, 520, 535, 538, 557, 570, 571, 606, 619, 619, 967, 967, 978, 991, 993, 1028, 1032, 1038, 1039, 1086, 1086, 1099], "ζ = 1/3*": [67, 67, 77, 77, 97, 104, 104, 114, 114, 162, 162, 163, 167, 172, 172, 189, 194, 194, 213, 213, 221, 225, 225, 231, 242, 267, 267, 371, 383, 383, 470, 470, 494, 523, 542, 542, 557, 557, 573, 613, 613, 616, 965, 970, 970, 1000, 1011, 1011, 1045, 1045, 1061, 1075, 1082, 1082], "ζ = 1/2": [22, 62, 70, 95, 103, 106, 108, 109, 122, 134, 158, 165, 168, 170, 183, 185, 195, 195, 210, 215, 221, 222, 223, 230, 239, 269, 272, 367, 381, 389, 464, 478, 493, 521, 544, 549, 549, 557, 573, 610, 614, 620, 966, 968, 972, 993, 1007, 1021, 1035, 1047, 1054, 1071, 1089, 1090]}, "(0, 0, ζ)": {"ζ = 0": [0, 0, 0, 32, 104, 110, 110, 117, 121, 121, 136, 148, 148, 182, 182, 184, 184, 197, 211, 211, 221, 221, 222, 233, 233, 244, 318, 367, 367, 407, 451, 494, 494, 520, 520, 538, 557, 570, 570, 619, 619, 637, 967, 967, 978, 991, 993, 993, 1032, 1032, 1038, 1086, 1086, 1139], "ζ = 1/4*": [36, 37, 54, 94, 94, 103, 118, 126, 127, 138, 141, 143, 151, 171, 179, 190, 197, 197, 211, 214, 221, 224, 230, 233, 235, 238, 300, 359, 379, 403, 452, 471, 483, 519, 527, 542, 553, 564, 568, 621, 636, 638, 968, 970, 975, 993, 993, 999, 1026, 1033, 1036, 1059, 1113, 1138], "ζ = 1/2": [56, 60, 60, 89, 98, 98, 132, 147, 147, 149, 149, 150, 156, 156, 190, 190, 192, 199, 204, 226, 229, 229, 230, 230, 231, 260, 260, 357, 392, 392, 456, 461, 461, 521, 538, 538, 555, 555, 564, 633, 633, 646, 970, 970, 972, 995, 995, 1006, 1018, 1032, 1032, 1048, 1131, 1131]}}, "density_of_states": {"bin_width_cm-1": 100, "percent_of_modes": [9, 23, 18, 6, 6, 11, 6, 0, 0, 8, 12, 3]}, "mean_frequency_cm-1": 455, "mean_frequency_by_element_cm-1": {"La": 136, "P": 643, "O": 487}, "debye_temperature_of_the_mean_frequency_K": 872, "widest_gap_cm-1": 319, "branch_groups": [{"branches": 27, "range_cm-1": [0, 318], "kinetic_energy_percent": {"O": 56, "La": 33, "P": 11}}, {"branches": 3, "range_cm-1": [357, 407], "kinetic_energy_percent": {"O": 99}}, {"branches": 3, "range_cm-1": [447, 494], "kinetic_energy_percent": {"O": 99}}, {"branches": 6, "range_cm-1": [519, 573], "kinetic_energy_percent": {"O": 76, "P": 24}}, {"branches": 3, "range_cm-1": [606, 646], "kinetic_energy_percent": {"O": 74, "P": 26}}, {"branches": 3, "range_cm-1": [965, 978], "kinetic_energy_percent": {"O": 99}}, {"branches": 9, "range_cm-1": [991, 1139], "kinetic_energy_percent": {"O": 58, "P": 42}}], "zero_point_energy_meV_per_atom": 84.5, "vibrational_free_energy_meV_per_atom": {"50 K": 84, "100 K": 83, "200 K": 73, "298 K": 57, "600 K": -26, "1000 K": -188}, "vibrational_entropy_J_per_K_mol_atoms": {"50 K": 1.5, "100 K": 5.4, "200 K": 12.9, "298 K": 19.1, "600 K": 32.8, "1000 K": 44.4}, "isochoric_heat_capacity_J_per_K_mol_atoms": {"50 K": 3.3, "100 K": 8.1, "200 K": 13.7, "298 K": 17.0, "600 K": 21.8, "1000 K": 23.7}, "isochoric_specific_heat_at_298_K_J_per_g_K": 0.436, "mean_on_site_force_constant_N_per_m": {"La": 194, "P": 1015, "O": 324}, "rms_displacement_along_one_axis_at_298_K_Å": {"La": 0.077, "P": 0.079, "O": 0.104}, "rms_displacement_along_one_axis_at_0_K_Å": {"La": 0.033, "P": 0.042, "O": 0.061}, "rms_displacement_by_axis_at_298_K_Å": {"La": {"c": 0.067, "perpendicular to c": 0.081}, "P": {"c": 0.063, "perpendicular to c": 0.086}, "O": {"c": 0.088, "perpendicular to c": 0.111}}}, "measured": ["Measured on LaPO4 (P21/c): heat capacity 101.55 J/(mol K) (298 K).", "Measured on LaPO4 (P21/c): heat capacity 101.3 J/(mol K) (298 K, calorimetry).", "Measured on LaPO4 (P21/c): highest zone-centre phonon 1092 cm⁻¹ (powder, 295 K, infrared absorption).", "Measured on LaPO4 (monazite, P21/c): standard entropy 108.7 J/(mol K), or 18.12 J/(K·mol of atoms) (298 K).", "Measured on LaPO4 (monazite, P21/c): standard entropy 108.7 J/(mol K) (298 K)."], "ground_state": {"method": "r²SCAN", "program": "dft", "energy_above_hull_meV_per_atom": 36, "magnetic_order": "none"}, "notes_on_the_results": {"notes": ["For the interpolation, each force constant, apart from the dipoles' part, which is summed by Ewald's method, is shared among its pair's periodic images, with weights that fall as the seventh power of their distance, and the shares are then adjusted to meet Born and Huang's conditions of rotational invariance and zero stress. That leaves the modes at the superlattice's own wavevectors as they were calculated.", "The zone's boundary is listed only where a wave doubles the cell. The softest mode there has 54% of its kinetic energy on La, 31% on O and 15% on P, and moves the atoms mostly perpendicular to c.", "The dispersion's lines are in the reciprocal axes of the conventional cell, and run from Γ up to the wave that doubles the primitive cell. A point with * is interpolated, which is least sure for the lowest branches, and can make a real mode imaginary, or an imaginary one real. At ζ = 0 the longitudinal modes have their shift for that direction.", "The remaining notes are on the crystal's structure and ground state.", "The crystal lies 36 meV per atom above another structure of this formula, a measured one (COD 9001647) in space group P2_1/c."]}, "run_times": {"this_property": ["r²SCAN single point, 11 runs (18 atoms, 48 k-points): 19 to 26 s each on 4 vCPUs (AMD EPYC), summing to 4.5 min.", "r²SCAN single point, 35 runs (36 atoms, 24 k-points): 13 to 39 s each on 16 vCPUs, summing to 12 min.", "r²SCAN DFPT permittivity and Born charges with their ground state (18 atoms, 4×4×4 k-mesh, further k-points of its own for the field's response): 13 s on 16 vCPUs (AMD EPYC).", "phonopy, phonon spectrum and thermal properties from given force constants (18 atoms): 4 s on 4 vCPUs (AMD EPYC).", "phonopy, phonon spectrum and thermal properties from given force constants (18 atoms): 16 s on 1 vCPU (Intel Xeon).", "phonopy, phonon density of states from given force constants (18 atoms): 5 s on 1 vCPU (Intel Xeon).", "phonopy, phonon dispersion from given force constants (18 atoms): 1 s on 1 vCPU (Intel Xeon).", "Together these used 3.6 vCPU-hours."]}}